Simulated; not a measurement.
{"formula": "Hf2AuAl2", "space_group": "C2/m", "property": "orbital make-up of the electronic states", "method": {"name": "r²SCAN, with Löwdin's projections of the states", "program": "our DFT code", "known_error": "In our tests on 61 crystals, our DFT code and VASP agreed within 0.05 eV on a centre and 1 point on a share nine times in ten, but another choice of orbitals often changes a share by 10 to 60% of itself, and typically moves a centre by 0.1 eV, or by 0.3 for an early metal's d and 0.7 for a metal's p."}, "notes": ["Our DFT code projects the states on free atoms' orbitals, made orthogonal by Löwdin's method, and our own script averages over energy, so counts and shares are approximate.", "A shell's centre is the mean energy of the middle 80% of its filled states, over all its element's atoms, and its marks are the means around their 10% and 90% points. Its count includes its share of the bonds, so a formally empty shell has one too.", "Energies are from the Fermi level, and states are counted down to −12 eV, or −17 for Hf 5d and Al 3p. A shell may have gaps between its marks, so its centre is a mean and needn't be a level. Weight in a distant band can pull a mark far out, and the centre too.", "Densities of states are of both spins, and are converged to about 5%, except beside narrow peaks and in dips. Those at the Fermi level are averaged over about 0.1 eV, so beside a steep edge they take in its tail.", "The rest of the states lies in shells that aren't named, such as most elements' outer s, or in no orbital, as between the atoms. Most metals' empty p shells aren't projected on, so their neighbours' counts and shares take in part of that weight.", "These states are calculated without spin–orbit coupling, which would split Au 5d and Hf 5d."], "structure": {"cell": {"a": 10.151, "b": 4.198, "c": 9.739, "beta": 116.4}, "sites": [["Hf", "4i", 0.0068, 0, 0.1834], ["Hf", "4i", 0.1775, 0, 0.5946], ["Au", "4i", 0.2829, 0, 0.1629], ["Al", "4i", 0.359, 0, 0.9384], ["Al", "4i", 0.4659, 0, 0.6132]], "relaxed_in": "r²SCAN", "starting_structure": "a calculated one from the Alexandria database"}, "values": {"filled_shells": {"Hf 5d": {"electrons_per_atom": 3.1, "centre_eV": -1.91, "lower_mark_eV": -5.8, "upper_mark_eV": -0.4}, "Au 5d": {"electrons_per_atom": 9.5, "centre_eV": -5.91, "lower_mark_eV": -6.8, "upper_mark_eV": -4.3}, "Al 3p": {"electrons_per_atom": 2.5, "centre_eV": -3.01, "lower_mark_eV": -7.0, "upper_mark_eV": -0.8}}, "states_at_the_fermi_level_per_eV_per_atom": 0.36, "mean_states_per_eV_per_atom_in_ranges_from_the_fermi_level": {"−1.5 to 0 eV": 0.72, "−0.3 to 0 eV": 0.43, "0 to 0.3 eV": 0.43, "0 to 1.5 eV": 0.43}, "shares_at_the_fermi_level_percent": {"Hf 5d": 70, "Al 3p": 18, "Au 5d": 4, "the rest": 8}, "states_at_the_fermi_level_per_eV_per_atom_of_its_element": {"Hf 5d": 0.62, "Au 5d": 0.08, "Al 3p": 0.16}}, "ground_state": {"method": "r²SCAN", "program": "our DFT code", "energy_above_hull_meV_per_atom": 53, "magnetic_order": "none"}, "notes_on_the_results": {"notes": ["Within 1.5 eV of the Fermi level the density of states, per eV and atom and averaged over about 0.1 eV, is highest (0.91) at −1.20 eV. It stays above half of that from −2.33 to −0.18 eV, which reaches beyond those 1.5 eV. Within 1.5 eV of the Fermi level it is lowest (0.20) at +1.30 eV.", "The remaining notes are on the crystal's structure and ground state.", "Another structure of this formula, one from Alexandria in space group P4/mbm, lies 39 meV per atom below the crystal."]}, "run_times": {"this_property": ["Our DFT code, r²SCAN single point with density of states (10 atoms, 10×10×10 k-mesh, 18×18×18 k-mesh for the density of states): 2.5 min on 16 vCPUs (Intel Xeon)."]}}